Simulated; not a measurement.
{"formula": "GaH2(BH4)", "space_group": "C2/c", "property": "Seebeck coefficient against doping and temperature", "of": {"carriers": "holes"}, "method": {"name": "Boltzmann equation at a constant relaxation time, on HSE06's bands with spin–orbit coupling, as our own script fitted them to its levels and r²SCAN's", "program": "The DFT code and BoltzTraP2 26.3.1", "known_error": "In our only tests with gaps over 1 eV in r²SCAN, on three oxides and TiCoSb, whose gaps reach 2.2 eV, it fell short of all 14 measured coefficients, typically by a third."}, "notes": ["BoltzTraP2 interpolated the bands from 182 k-points that symmetry leaves distinct, and misses further points near the edges by about 3 meV.", "Each mass is that of one parabolic band with as many holes and the same conductivity or Seebeck coefficient.", "The values without an axis are for grains of all orientations side by side. In so low a symmetry the axes are the conductivity's principal ones, which are found anew at each doping and temperature.", "While one sign of carrier conducts, the coefficient depends on how the relaxation time changes with energy, and not on its length. The second set of values has scattering in proportion to the density of states, which in doped crystals missed measurements by more, nearly always falling short, and sometimes had the wrong sign.", "The highest power factor is sought among the dopings of 10¹⁷ to 10²¹ per cm³ that give the coefficient the carriers' own sign, and leave the Fermi level within 0.5 eV of the gap.", "Doping only moves the Fermi level in the static crystal's bands, which is crude at 10²¹ per cm³. Phonon drag and polarons are left out, and whether the crystal can be so doped or so heated isn't calculated.", "The remaining notes are on the crystal's structure and ground state.", "The gap in r²SCAN+rVV10 is typically 20 to 30% too narrow, by our tests."], "values": {"net_doping_per_cm3": [1e+18, 1e+19, 1e+20, 1e+21], "seebeck_coefficient_microvolt_per_K": {"300 K": [598, 400, 212, 75], "600 K": [695, 497, 301, 124], "900 K": [745, 546, 349, 160]}, "seebeck_coefficient_with_scattering_by_density_of_states_microvolt_per_K": {"300 K": [531, 334, 152, 22], "600 K": [625, 427, 232, 63], "900 K": [680, 482, 285, 101]}, "seebeck_coefficient_by_axis_microvolt_per_K": {"best conducting": {"300 K": [595, 398, 209, 72], "600 K": [690, 492, 297, 124], "900 K": [742, 544, 346, 159]}, "second": {"300 K": [599, 402, 215, 74], "600 K": [698, 500, 304, 127], "900 K": [746, 548, 351, 162]}, "third": {"300 K": [601, 403, 216, 79], "600 K": [698, 500, 305, 123], "900 K": [747, 549, 352, 161]}}, "conductivity_over_relaxation_time_1e18_per_ohm_m_s": {"300 K": [0.02, 0.2, 1.9, 16], "600 K": [0.016, 0.16, 1.6, 13], "900 K": [0.013, 0.13, 1.2, 11]}, "conductivity_over_relaxation_time_by_axis_1e18_per_ohm_m_s": {"best conducting": {"300 K": [0.028, 0.28, 2.7, 21], "600 K": [0.022, 0.22, 2.1, 18], "900 K": [0.017, 0.17, 1.7, 14]}, "second": {"300 K": [0.016, 0.16, 1.6, 13], "600 K": [0.014, 0.14, 1.3, 11], "900 K": [0.011, 0.11, 1.0, 9.0]}, "third": {"300 K": [0.016, 0.16, 1.6, 13], "600 K": [0.013, 0.13, 1.3, 11], "900 K": [0.011, 0.11, 1.0, 8.9]}}, "fermi_level_below_the_valence_band_top_eV": {"300 K": [-0.11, -0.05, 0.02, 0.14], "600 K": [-0.29, -0.17, -0.05, 0.11], "900 K": [-0.5, -0.32, -0.14, 0.07]}, "conductivity_mass_in_electron_masses": {"300 K": [1.4, 1.4, 1.4, 1.8], "600 K": [1.7, 1.7, 1.8, 2.1], "900 K": [2.2, 2.2, 2.3, 2.6]}, "seebeck_mass_in_electron_masses": {"300 K": [2.2, 2.2, 2.3, 2.6], "600 K": [2.4, 2.4, 2.4, 2.4], "900 K": [2.3, 2.3, 2.3, 2.2]}, "highest_power_factor_over_relaxation_time_1e10_W_per_m_K2_s": {"300 K": 10, "600 K": 22, "900 K": 28}, "doping_at_that_power_factor_per_cm3": {"300 K": 4e+20, "600 K": 6e+20, "900 K": 8e+20}, "seebeck_coefficient_at_that_power_factor_microvolt_per_K": {"300 K": 124, "600 K": 165, "900 K": 181}, "gap_of_these_bands_eV": 6.15}, "structure": {"cell": {"a": 13.417, "b": 8.726, "c": 9.787, "beta": 125.21}, "sites": [["Ga", "4e", 0, 0.189, 0.25], ["Ga", "8f", 0.1909, 0.384, 0.7859], ["B", "4e", 0, 0.6695, 0.25], ["B", "8f", 0.1524, 0.0667, 0.513], ["H", "8f", 0.0141, 0.2524, 0.6602], ["H", "8f", 0.0762, 0.0121, 0.3715], ["H", "8f", 0.0806, 0.2523, 0.1992], ["H", "8f", 0.0838, 0.4204, 0.8467], ["H", "8f", 0.1273, 0.0136, 0.6034], ["H", "8f", 0.1418, 0.477, 0.6268], ["H", "8f", 0.1596, 0.2048, 0.5223], ["H", "8f", 0.2401, 0.2636, 0.1288], ["H", "8f", 0.2494, 0.0243, 0.536]], "relaxed_in": "r²SCAN+rVV10", "starting_structure": "a calculated one from the Materials Project"}, "ground_state": {"method": "r²SCAN+rVV10", "program": "dft", "energy_above_hull_meV_per_atom": 63, "magnetic_order": "none"}, "notes_on_the_results": {"notes": ["The bands are r²SCAN's, corrected by a fit to HSE06's own levels at 35 k-points. Near the edges the fit misses a point that is left out of it by about 2 meV, on average.", "The bands have a gap of 6.15 eV, against a gap of 5.34 eV in r²SCAN with spin–orbit coupling.", "Within 0.3 eV of their top, the valence bands have maxima at a point near k = (0.17, 0, 0.4) (2 valleys) and at a point near k = (0.07, 0, 0.15) (2 valleys, 0.29 eV lower). Here k is in the reciprocal axes of the conventional cell. Valleys with a barrier of under 15 meV between them count as one."]}, "run_times": {"this_property": ["r²SCAN single point, 2 runs (48 atoms): 6 s (24 k-points) and 8 s (84 k-points) on 16 vCPUs (AMD EPYC).", "r²SCAN single point with band energies, 3 runs (48 atoms, 24 k-points): from 7 s (bands at 36 k-points) to 10 s (bands at 73 k-points) on 16 vCPUs (AMD EPYC), summing to 25 s.", "r²SCAN+SOC single point with band energies, 6 runs (48 atoms, 24 k-points): from 18 s (bands at 5 k-points) to 84 s (bands at 78 k-points) on 16 vCPUs (Intel Xeon), summing to 4.5 min.", "Gaussian-process model of a hybrid's correction to the bands, 3 runs: 1 to 2 s each on 4 vCPUs (Intel Xeon), summing to 5 s.", "HSE06+SOC single point with band energies, 2 runs (48 atoms, 8 k-points, light settings): 4.5 min (bands at 12 k-points) and 4.8 min (bands at 18 k-points) on 16 vCPUs (Intel Xeon).", "BoltzTraP2, band interpolation and Boltzmann transport (48 atoms, 17 bands, 182 irreducible k-points): 6 s on 4 vCPUs (Intel Xeon).", "BoltzTraP2, band interpolation and search for valleys (48 atoms, 17 bands, 182 irreducible k-points): 3 s on 4 vCPUs (Intel Xeon).", "Together these used 3.9 vCPU-hours."]}}